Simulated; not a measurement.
{"formula": "SrSb2Se4", "space_group": "Cmcm", "property": "relaxed structure and formation energy", "method": {"name": "r²SCAN+rVV10", "program": "dft"}, "notes": ["A learned potential took the relaxation's first steps, and DFT finished it. No distortion of lower symmetry was looked for, except any that an order of spins or orbitals brings, so the crystal may be unstable against one.", "The values with spin–orbit coupling rest on a further run, with no atom moved. All the others leave it out.", "The hull is built from a list of measured and predicted phases of these elements, in the same method. Most of those were relaxed by a learned potential and then loosely by DFT, which in a few left the potential's cell as it was.", "A label such as Se1 counts that element's sites, in the structure's order.", "The formation energy is relative to fcc Sr (ferromagnetic in r²SCAN+rVV10, unlike the real metal; the moments lower that metal by about 8 meV per Sr atom), rhombohedral Sb and trigonal Se.", "Our list of phases has no other structure of this formula, so none was compared.", "Its two gaps alone don't show whether spin–orbit coupling has inverted the bands.", "With spin–orbit coupling a gap in r²SCAN+rVV10 is usually too narrow, unless the bands are inverted, so it needn't be nearer the real one than the gap without."], "caution": "Some of these results are doubtful; see the notes after them.", "values": {"formation_energy_eV_per_atom": -0.836, "energy_above_hull_meV_per_atom": 62, "cohesive_energy_eV_per_atom": 3.46, "band_gap_eV": 0.28, "gap_is_direct": true, "least_direct_gap_eV": 0.28, "density_g_per_cm3": 5.52, "volume_Å3_per_atom": 27.8, "magnetic_order": "none", "formation_energy_with_spin_orbit_eV_per_atom": -0.828, "band_gap_with_spin_orbit_eV": 0.13, "least_direct_gap_with_spin_orbit_eV": 0.13, "dimensions_of_bonding": 3, "is_polar": false, "nearest_neighbours_Å": {"Sb–Se": 2.76, "Sr–Se": 3.02}, "neighbours": {"Sr": "8 Se (2 at 3.02, 4 at 3.21 and 2 at 3.81 Å) [1 more Se at 4.52 Å]", "Sb": "6 Se at 2.76 to 2.91 Å [SbSe₆ octahedron, angles 86 to 94°]", "Se1": "4 Sb at 2.91 Å and 2 Sr at 3.81 Å", "Se2": "2 Sb at 2.76 Å and 2 Sr at 3.02 Å", "Se3": "3 Sb (2 at 2.84 and 1 at 2.90 Å) and 2 Sr at 3.21 Å"}, "lowest_mixture_of_other_formulas": [{"formula": "Sr3Sb4Se9", "space_group": "Pna2_1", "share_of_atoms": 0.762, "formation_energy_eV_per_atom": -1.088, "structure_is_by_analogy": true}, {"formula": "Sb2Se3", "space_group": "Pnma", "share_of_atoms": 0.238, "formation_energy_eV_per_atom": -0.289, "structure_is_from": "the Materials Project"}], "energy_above_that_mixture_meV_per_atom": 62}, "structure": {"cell": {"a": 4.119, "b": 13.467, "c": 14.03}, "sites": [["Sr", "4c", 0, 0.1109, 0.25], ["Sb", "8f", 0, 0.3661, 0.0694], ["Se", "4a", 0, 0, 0], ["Se", "4c", 0, 0.4466, 0.25], ["Se", "8f", 0, 0.2711, 0.6164]], "relaxed_in": "r²SCAN+rVV10", "before_relaxation": {"source": "a calculated one from the Alexandria database", "space_group": "Cmcm", "cell": {"a": 4.163, "b": 13.638, "c": 14.201}, "sites": [["Sr", "4c", 0, 0.1105, 0.25], ["Sb", "8f", 0, 0.3664, 0.0694], ["Se", "4a", 0, 0, 0], ["Se", "4c", 0, 0.4478, 0.25], ["Se", "8f", 0, 0.2709, 0.6153]]}}, "notes_on_the_results": {"notes": ["With a gap as narrow as this crystal's, r²SCAN+rVV10 can put the wrong valley lowest, as it does in Ge.", "Through its 8 Se, Sr shares faces with 2 Sr, edges with 10 Sb, and corners with 2 Sr and 4 Sb. Through its 6 Se, Sb shares edges with 5 Sr and 5 Sb, and corners with 2 Sr and 3 Sb (Sb–Se–Sb 134 to 180°).", "No moments survive from a start with parallel spins.", "The band gap is direct, at the zone-boundary point k = (0, 1, 0). Here k is in the reciprocal axes of the conventional cell.", "In r²SCAN+rVV10, a gap as narrow as this crystal's is often half the real one, or less."], "on_the_method": {"known_error": "On compounds with a large volume per atom in our tests, it missed measured formation enthalpies by 0.06 eV per atom and volumes by 1.7% on average. Its competing phases and elements may have used any of our builds. Put on one zero, their energies agreed within 0.13 meV per atom in nine of ten, but about one magnetic run in fifty ended in another state."}}, "run_times": {"relaxation_and_ground_state": ["The learned potential PET-MAD, first guess at the structure, which DFT may not use (14 atoms): 11 s on 4 vCPUs (AMD EPYC).", "r²SCAN+rVV10 single point, 5 runs (14 atoms): from 12 s (40 k-points, light settings) to 22 s (96 k-points) on 4 vCPUs (AMD EPYC), summing to 86 s.", "r²SCAN+rVV10 relaxation (14 atoms, 48 k-points, 5 steps): 11 s on 16 vCPUs (AMD EPYC).", "r²SCAN+rVV10 single point with band energies, 2 runs (14 atoms, 80 k-points): 10 s (bands at 14 k-points) and 18 s (bands at 84 k-points) on 16 vCPUs (AMD EPYC).", "r²SCAN+rVV10 single point with band energies (14 atoms, 80 k-points, bands at 4 k-points): 16 s on 4 vCPUs (AMD EPYC).", "r²SCAN+rVV10+SOC single point with band energies, 2 runs (14 atoms, 40 k-points): 17 s (bands at 9 k-points) and 22 s (with a search for the band edges over many further k-points) on 16 vCPUs (AMD EPYC).", "Together these used 28 vCPU-minutes."]}}